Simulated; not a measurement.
{"formula": "V2MoFe", "space_group": "P4/mmm", "property": "orbital make-up of the electronic states", "method": {"name": "r²SCAN, with Löwdin's projections of the states", "program": "our DFT code", "known_error": "In our tests on 61 crystals, our DFT code and VASP agreed within 0.05 eV on a centre and 1 point on a share nine times in ten, but another choice of orbitals often changes a share by 10 to 60% of itself, and typically moves a centre by 0.1 eV, or by 0.3 for an early metal's d and 0.7 for a metal's p."}, "notes": ["Our DFT code projects the states on free atoms' orbitals, made orthogonal by Löwdin's method, and our own script averages over energy, so counts and shares are approximate.", "A shell's centre is the mean energy of the middle 80% of its filled states, over all its element's atoms, and its marks are the means around their 10% and 90% points. Its count includes its share of the bonds, so a formally empty shell has one too.", "Energies are from the Fermi level, and states are counted down to −12 eV, or −17 for V 3d and Mo 4d. A shell may have gaps between its marks, so its centre is a mean and needn't be a level. Weight in a distant band can pull a mark far out, and the centre too.", "Densities of states are of both spins, and are converged to about 5%, except beside narrow peaks and in dips. Those at the Fermi level are averaged over about 0.1 eV, so beside a steep edge they take in its tail.", "The rest of the states lies in shells that aren't named, such as most elements' outer s, or in no orbital, as between the atoms. Most metals' empty p shells aren't projected on, so their neighbours' counts and shares take in part of that weight.", "The remaining notes are on the crystal's structure and ground state.", "r²SCAN puts the magnetic metals Cr, Fe and Co too low in energy beside many of their compounds, so one that has been made can seem unstable, most of all where that element is among its competing phases.", "r²SCAN can give a metal moments that are too large, or that the real one lacks, and can choose the wrong order."], "structure": {"cell": {"a": 3.028, "c": 5.908}, "sites": [["V", "2g", 0, 0, 0.2547], ["Mo", "1c", 0.5, 0.5, 0], ["Fe", "1d", 0.5, 0.5, 0.5]], "relaxed_in": "r²SCAN", "starting_structure": "a calculated one from the Alexandria database"}, "values": {"filled_shells": {"V 3d": {"electrons_per_atom": 3.9, "centre_eV": -2.0, "lower_mark_eV": -3.9, "upper_mark_eV": -0.6}, "Mo 4d": {"electrons_per_atom": 5.4, "centre_eV": -2.43, "lower_mark_eV": -4.1, "upper_mark_eV": -0.8}, "Fe 3d": {"electrons_per_atom": 6.7, "centre_eV": -2.82, "lower_mark_eV": -4.2, "upper_mark_eV": -1.0}}, "states_at_the_fermi_level_per_eV_per_atom": 0.62, "mean_states_per_eV_per_atom_in_ranges_from_the_fermi_level": {"−1.5 to 0 eV": 1.06, "−0.3 to 0 eV": 0.58, "0 to 0.3 eV": 0.69, "0 to 1.5 eV": 1.04}, "shares_at_the_fermi_level_percent": {"V 3d": 56, "Fe 3d": 14, "Mo 4d": 11, "the rest": 18}, "states_at_the_fermi_level_per_eV_per_atom_of_its_element": {"V 3d": 0.69, "Mo 4d": 0.28, "Fe 3d": 0.35}}, "ground_state": {"method": "r²SCAN", "program": "our DFT code", "energy_above_hull_meV_per_atom": 45, "magnetic_order": "ferrimagnetic"}, "notes_on_the_results": {"notes": ["Within 1.5 eV of the Fermi level the density of states, per eV and atom and averaged over about 0.1 eV, is highest (1.61) at the upper end of that range. Within 1.5 eV of the Fermi level it is lowest (0.56) at −0.15 eV.", "The remaining notes are on the crystal's structure and ground state.", "Another structure of this formula, one built by analogy with a form of V₂CrFe, in space group Fm-3m, lies 13 meV per atom below the crystal."]}, "run_times": {"this_property": ["Our DFT code, r²SCAN single point with density of states (4 atoms, 864 k-points, 5,324-point k-mesh for the density of states, spin-polarised): 72 s on 4 vCPUs (Intel Xeon)."]}}